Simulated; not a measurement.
{"formula": "SrHgO2", "space_group": "R-3m", "property": "effective masses", "method": {"name": "r²SCAN without spin–orbit coupling or phonons, as the bare bands' conductivity masses, averaged over each edge's carriers at 300 K", "program": "The DFT code and BoltzTraP2 26.3.1", "known_error": "In our tests against HSE06 with spin–orbit coupling, r²SCAN's mean masses were 8% off for the electrons of 12 semiconductors and 13% off for the holes of nine, which were mostly too light."}, "notes": ["A carrier's mass is the harmonic mean over directions.", "The distance to the next band is the least at one k-point, among the states within 0.1 eV of the edge.", "Coordinates of k are in the reciprocal axes of the conventional cell.", "The remaining notes are on the crystal's structure and ground state.", "A measured crystal that otherwise matches it is reported with a distortion to a lower symmetry, which the calculated one lacks.", "The gap in r²SCAN is typically 20 to 30% too narrow, by our tests."], "structure": {"cell": {"a": 3.834, "c": 19.059}, "sites": [["Sr", "3a", 0, 0, 0], ["Hg", "3b", 0, 0, 0.5], ["O", "6c", 0, 0, 0.3969]], "relaxed_in": "r²SCAN", "starting_structure": "a measured one from the Crystallography Open Database"}, "values": {"electron_mass_mₑ": 0.62, "electron_masses_by_direction_mₑ": {"in the ab plane": 0.96, "along c": 0.36}, "electron_density_of_states_mass_mₑ": 0.67, "effective_density_of_conduction_states_at_300_K_per_cm3": 1.4e+19, "conduction_bottom_at": "Γ", "distance_to_the_next_conduction_band_eV": 3.62, "hole_mass_mₑ": 1.7, "hole_masses_by_direction_mₑ": {"in the ab plane": 2.8, "along c": 0.91}, "hole_density_of_states_mass_mₑ": 3.4, "effective_density_of_valence_states_at_300_K_per_cm3": 1.6e+20, "valence_top_at": "zone-boundary point k = (0, 0, 1.5)", "distance_to_the_next_valence_band_eV": 0.0}, "ground_state": {"method": "r²SCAN", "program": "dft", "energy_above_hull_meV_per_atom": 0, "magnetic_order": "none"}, "notes_on_the_results": {"notes": ["Two bands meet at the valence top.", "The remaining notes are on the crystal's structure and ground state.", "The crystal's relaxation began in space group P3_221 with 12 atoms in the primitive cell, and ended within 0.03 Å of the higher symmetry of space group R-3m."]}, "run_times": {"this_property": ["r²SCAN single point with band energies, 6 runs (4 atoms, 108 k-points): from 5 s (bands at 1 k-point) to 8 s (bands at 320 k-points) on 4 vCPUs (AMD EPYC), summing to 40 s.", "BoltzTraP2, band interpolation and Boltzmann transport (4 atoms, 3 bands, 592 irreducible k-points): 10 s on 4 vCPUs (AMD EPYC).", "Together these used 3.3 vCPU-minutes."]}}